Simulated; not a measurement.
{"series": "decomposition of an adsorbed fragment, as the top layers change (reaction: PH₂* → PH* + H*; crystal: Si; face: (001)-2×1; cover of the other sites: none; site: the two atoms of one dimer; other atom's group: H)", "what_changes": "the top layers", "about": "These values are gathered from the members' own records, and the series may have further members that aren't given here. A pair of members is compared in the methods that have both. The methods disagree on it if two put it in opposite orders, each by more than any stated margin, and it's otherwise too close to tell if one is within that margin. Signs are counted likewise. A percentage is null where the mean size is within the margin. Agreement between methods doesn't show that they're right.", "quantities": [{"quantity": "the barrier from the lowest earlier minimum on the surface to the saddle, in eV", "methods_and_checks": ["Plane-wave PAW DFT on slabs in the DFT code, with no zero-point terms. A learned potential proposed the structures, r²SCAN+rVV10 converged them, and any other method is a single point on those. This sort of step missed our check against measurements. Against a barrier that we estimated from the measured lifetime of SiH₃ on Si(001) and an assumed prefactor, with zero-point terms added and the lowest of our mechanisms, r²SCAN+rVV10 was 0.34 eV too low (36% of its size). On the same structures the error was 0.34 eV (37%) in HSE06-D3(BJ), 0.53 eV (56%) in rev-vdW-DF2, 0.40 eV (43%) in RPBE. RPBE has no dispersion term, so can put a state that dispersion binds, as it does a large adsorbed molecule, far too high. The methods' agreement is therefore also counted without it."], "members": [{"member": "the crystal's own, at the two atoms of one dimer (Si–PH₂ and Si–H)", "note": "Its own record lists a doubt. In one of its states a bare dimer is flat, and the methods disagree on what that costs.", "r²SCAN+rVV10": 0.95, "HSE06-D3(BJ)": 1.16, "rev-vdW-DF2": 1.2, "RPBE": 1.26}, {"member": "with its top layer of Ge, at the two atoms of one dimer (Ge–PH₂ and Ge–H)", "note": "Its own record lists a doubt.", "r²SCAN+rVV10": 1.16, "HSE06-D3(BJ)": 1.31, "rev-vdW-DF2": 1.31, "RPBE": 1.36}], "agreement": {"margin": 0.03, "all methods but RPBE": {"on_each_member's_sign": {"agree": 2, "disagree": 0}, "on_each_pair's_order": {"agree": 1, "disagree": 0}}, "all methods": {"on_each_member's_sign": {"agree": 2, "disagree": 0}, "on_each_pair's_order": {"agree": 1, "disagree": 0}}, "HSE06-D3(BJ) against r²SCAN+rVV10": {"on_each_member's_sign": {"agree": 2, "disagree": 0}, "on_each_pair's_order": {"agree": 1, "disagree": 0}, "mean_difference": 0.18, "mean_absolute_difference_as_percent_of_the_mean_size": 17.1, "mean_absolute_difference_in_changes_between_members_as_percent_of_their_mean_size": 28.6}, "rev-vdW-DF2 against r²SCAN+rVV10": {"on_each_member's_sign": {"agree": 2, "disagree": 0}, "on_each_pair's_order": {"agree": 1, "disagree": 0}, "mean_difference": 0.2, "mean_absolute_difference_as_percent_of_the_mean_size": 19.0, "mean_absolute_difference_in_changes_between_members_as_percent_of_their_mean_size": 47.6}, "RPBE against r²SCAN+rVV10": {"on_each_member's_sign": {"agree": 2, "disagree": 0}, "on_each_pair's_order": {"agree": 1, "disagree": 0}, "mean_difference": 0.255, "mean_absolute_difference_as_percent_of_the_mean_size": 24.2, "mean_absolute_difference_in_changes_between_members_as_percent_of_their_mean_size": 52.4}}}, {"quantity": "the largest rise on the whole way from the reactants to the products, any desorption included, in eV", "methods_and_checks": ["Plane-wave PAW DFT on slabs in the DFT code, with no zero-point terms. A learned potential proposed the structures, r²SCAN+rVV10 converged them, and any other method is a single point on those. This sort of step missed our check against measurements. Against a barrier that we estimated from the measured lifetime of SiH₃ on Si(001) and an assumed prefactor, with zero-point terms added and the lowest of our mechanisms, r²SCAN+rVV10 was 0.34 eV too low (36% of its size). On the same structures the error was 0.34 eV (37%) in HSE06-D3(BJ), 0.53 eV (56%) in rev-vdW-DF2, 0.40 eV (43%) in RPBE. RPBE has no dispersion term, so can put a state that dispersion binds, as it does a large adsorbed molecule, far too high. The methods' agreement is therefore also counted without it."], "members": [{"member": "the crystal's own, at the two atoms of one dimer (Si–PH₂ and Si–H)", "note": "Its own record lists a doubt. In one of its states a bare dimer is flat, and the methods disagree on what that costs.", "r²SCAN+rVV10": 0.95, "HSE06-D3(BJ)": 1.16, "rev-vdW-DF2": 1.2, "RPBE": 1.26}, {"member": "with its top layer of Ge, at the two atoms of one dimer (Ge–PH₂ and Ge–H)", "note": "Its own record lists a doubt.", "r²SCAN+rVV10": 1.16, "HSE06-D3(BJ)": 1.31, "rev-vdW-DF2": 1.31, "RPBE": 1.36}], "agreement": {"margin": 0.03, "all methods but RPBE": {"on_each_member's_sign": {"agree": 2, "disagree": 0}, "on_each_pair's_order": {"agree": 1, "disagree": 0}}, "all methods": {"on_each_member's_sign": {"agree": 2, "disagree": 0}, "on_each_pair's_order": {"agree": 1, "disagree": 0}}, "HSE06-D3(BJ) against r²SCAN+rVV10": {"on_each_member's_sign": {"agree": 2, "disagree": 0}, "on_each_pair's_order": {"agree": 1, "disagree": 0}, "mean_difference": 0.18, "mean_absolute_difference_as_percent_of_the_mean_size": 17.1, "mean_absolute_difference_in_changes_between_members_as_percent_of_their_mean_size": 28.6}, "rev-vdW-DF2 against r²SCAN+rVV10": {"on_each_member's_sign": {"agree": 2, "disagree": 0}, "on_each_pair's_order": {"agree": 1, "disagree": 0}, "mean_difference": 0.2, "mean_absolute_difference_as_percent_of_the_mean_size": 19.0, "mean_absolute_difference_in_changes_between_members_as_percent_of_their_mean_size": 47.6}, "RPBE against r²SCAN+rVV10": {"on_each_member's_sign": {"agree": 2, "disagree": 0}, "on_each_pair's_order": {"agree": 1, "disagree": 0}, "mean_difference": 0.255, "mean_absolute_difference_as_percent_of_the_mean_size": 24.2, "mean_absolute_difference_in_changes_between_members_as_percent_of_their_mean_size": 52.4}}}, {"quantity": "the reaction energy, in eV", "methods_and_checks": ["Plane-wave PAW DFT on slabs in the DFT code, with no zero-point terms. A learned potential proposed the structures, r²SCAN+rVV10 converged them, and any other method is a single point on those. This sort of step missed our check against measurements. Against a barrier that we estimated from the measured lifetime of SiH₃ on Si(001) and an assumed prefactor, with zero-point terms added and the lowest of our mechanisms, r²SCAN+rVV10 was 0.34 eV too low (36% of its size). On the same structures the error was 0.34 eV (37%) in HSE06-D3(BJ), 0.53 eV (56%) in rev-vdW-DF2, 0.40 eV (43%) in RPBE. RPBE has no dispersion term, so can put a state that dispersion binds, as it does a large adsorbed molecule, far too high. The methods' agreement is therefore also counted without it."], "members": [{"member": "the crystal's own, at the two atoms of one dimer (Si–PH₂ and Si–H)", "note": "Its own record lists a doubt. In one of its states a bare dimer is flat, and the methods disagree on what that costs.", "r²SCAN+rVV10": -0.64, "HSE06-D3(BJ)": -0.54, "rev-vdW-DF2": -0.54, "RPBE": -0.48}, {"member": "with its top layer of Ge, at the two atoms of one dimer (Ge–PH₂ and Ge–H)", "note": "Its own record lists a doubt.", "r²SCAN+rVV10": -0.05, "HSE06-D3(BJ)": 0.03, "rev-vdW-DF2": 0.07, "RPBE": 0.14}], "agreement": {"margin": 0.03, "all methods but RPBE": {"on_each_member's_sign": {"agree": 1, "disagree": 1}, "on_each_pair's_order": {"agree": 1, "disagree": 0}}, "all methods": {"on_each_member's_sign": {"agree": 1, "disagree": 1}, "on_each_pair's_order": {"agree": 1, "disagree": 0}}, "HSE06-D3(BJ) against r²SCAN+rVV10": {"on_each_member's_sign": {"agree": 1, "disagree": 0, "too_close_to_tell": 1}, "on_each_pair's_order": {"agree": 1, "disagree": 0}, "mean_difference": 0.09, "mean_absolute_difference_as_percent_of_the_mean_size": 26.1, "mean_absolute_difference_in_changes_between_members_as_percent_of_their_mean_size": 3.4}, "rev-vdW-DF2 against r²SCAN+rVV10": {"on_each_member's_sign": {"agree": 1, "disagree": 1}, "on_each_pair's_order": {"agree": 1, "disagree": 0}, "mean_difference": 0.11, "mean_absolute_difference_as_percent_of_the_mean_size": 31.9, "mean_absolute_difference_in_changes_between_members_as_percent_of_their_mean_size": 3.4}, "RPBE against r²SCAN+rVV10": {"on_each_member's_sign": {"agree": 1, "disagree": 1}, "on_each_pair's_order": {"agree": 1, "disagree": 0}, "mean_difference": 0.175, "mean_absolute_difference_as_percent_of_the_mean_size": 50.7, "mean_absolute_difference_in_changes_between_members_as_percent_of_their_mean_size": 5.1}}}]}